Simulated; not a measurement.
{"formula": "Ni3Si2", "space_group": "Cmcm", "property": "orbital make-up of the electronic states", "method": {"name": "r²SCAN, with Löwdin's projections of the states", "program": "our DFT code", "known_error": "In our tests on 61 crystals, our DFT code and VASP agreed within 0.05 eV on a centre and 1 point on a share nine times in ten, but another choice of orbitals often changes a share by 10 to 60% of itself, and typically moves a centre by 0.1 eV, or by 0.3 for an early metal's d and 0.7 for a metal's p."}, "notes": ["Our DFT code projects the states on free atoms' orbitals, made orthogonal by Löwdin's method, and our own script averages over energy, so counts and shares are approximate.", "A shell's centre is the mean energy of the middle 80% of its filled states, over all its element's atoms, and its marks are the means around their 10% and 90% points. Its count includes its share of the bonds, so a formally empty shell has one too.", "Energies are from the Fermi level, and states are counted down to −12 eV, or −17 for Si 3p. A shell may have gaps between its marks, so its centre is a mean and needn't be a level. Weight in a distant band can pull a mark far out, and the centre too.", "Densities of states are of both spins, and are converged to about 5%, except beside narrow peaks and in dips. Those at the Fermi level are averaged over about 0.1 eV, so beside a steep edge they take in its tail.", "The rest of the states lies in shells that aren't named, such as most elements' outer s, or in no orbital, as between the atoms. Most metals' empty p shells aren't projected on, so their neighbours' counts and shares take in part of that weight."], "caution": "The crystal's structure or ground state is in some doubt; see the notes after the results.", "values": {"filled_shells": {"Ni 3d": {"electrons_per_atom": 8.9, "centre_eV": -2.58, "lower_mark_eV": -4.7, "upper_mark_eV": -1.1}, "Si 3p": {"electrons_per_atom": 3.0, "centre_eV": -4.99, "lower_mark_eV": -8.9, "upper_mark_eV": -1.6}}, "states_at_the_fermi_level_per_eV_per_atom": 0.29, "mean_states_per_eV_per_atom_in_ranges_from_the_fermi_level": {"−1.5 to 0 eV": 0.79, "−0.3 to 0 eV": 0.33, "0 to 0.3 eV": 0.28, "0 to 1.5 eV": 0.28}, "shares_at_the_fermi_level_percent": {"Ni 3d": 66, "Si 3p": 24, "the rest": 10}, "states_at_the_fermi_level_per_eV_per_atom_of_its_element": {"Ni 3d": 0.32, "Si 3p": 0.18}}, "structure": {"cell": {"a": 12.102, "b": 10.698, "c": 6.871}, "sites": [["Ni", "4a", 0, 0, 0], ["Ni", "4c", 0, 0.3824, 0.25], ["Ni", "8f", 0, 0.2343, 0.562], ["Ni", "8g", 0.1812, 0.5033, 0.25], ["Ni", "8g", 0.1965, 0.7529, 0.25], ["Ni", "16h", 0.1723, 0.1183, 0.0603], ["Si", "4c", 0, 0.1553, 0.25], ["Si", "4c", 0, 0.5926, 0.25], ["Si", "8g", 0.1185, 0.9428, 0.25], ["Si", "16h", 0.152, 0.3409, 0.0425]], "relaxed_in": "r²SCAN", "starting_structure": "a calculated one from the Materials Project"}, "ground_state": {"method": "r²SCAN", "program": "our DFT code", "energy_above_hull_meV_per_atom": 3, "magnetic_order": "none"}, "notes_on_the_results": {"notes": ["Within 1.5 eV of the Fermi level the density of states, per eV and atom and averaged over about 0.1 eV, is highest (1.84) at the lower end of that range. Within 1.5 eV of the Fermi level it is lowest (0.13) at +0.65 eV.", "The remaining notes are on the crystal's structure and ground state.", "Learned potentials relaxed some other structures of this formula and put them higher, and DFT didn't calculate them, so one may still be lower."]}, "run_times": {"this_property": ["Our DFT code, r²SCAN single point with density of states (40 atoms, 5×5×5 k-mesh, 640-point k-mesh for the density of states): 2.1 min on 16 vCPUs (AMD EPYC)."]}}